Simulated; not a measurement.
{"formula": "Mn5P4", "space_group": "I4/m", "property": "relaxed structure and formation energy", "method": {"name": "r²SCAN", "program": "dft", "known_error": "On magnetic metals in our tests, it missed measured formation enthalpies by 0.08 eV per atom and volumes by 2% on average. Its competing phases and elements may have used any of our builds. Put on one zero, their energies agreed within 0.13 meV per atom in nine of ten, but about one magnetic run in fifty ended in another state."}, "notes": ["A learned potential took the relaxation's first steps, and DFT finished it. No distortion of lower symmetry was looked for, except any that an order of spins or orbitals brings, so the crystal may be unstable against one.", "The hull is built from a list of measured and predicted phases of these elements, in the same method. Most of those were relaxed by a learned potential and then loosely by DFT, which in a few left the potential's cell as it was.", "In our tests the cohesive energies of 22 transition metals missed by 0.4 eV per atom on average, and a compound carries its elements' errors in proportion.", "The states at the Fermi level are averaged over about 0.1 eV.", "A label such as Mn1 counts that element's sites, in the structure's order.", "The formation energy is relative to antiferromagnetic δ-Mn (lower in r²SCAN than its usual form) and black P (measured enthalpies usually start from red P or else from white P, which lies higher).", "r²SCAN can give a metal moments that are too large, or that the real one lacks, and can choose the wrong order.", "r²SCAN's large moments on Mn made several metals' volumes over 5% too large in our tests."], "structure": {"cell": {"a": 8.931, "c": 3.432}, "sites": [["Mn", "2a", 0, 0, 0], ["Mn", "8h", 0.2937, 0.3783, 0], ["P", "8h", 0.0603, 0.2583, 0]], "relaxed_in": "r²SCAN", "before_relaxation": {"source": "a calculated one from the Alexandria database", "space_group": "I4/m", "cell": {"a": 8.468, "c": 3.154}, "sites": [["Mn", "2a", 0, 0, 0], ["Mn", "8h", 0.2975, 0.381, 0], ["P", "8h", 0.059, 0.2759, 0]]}}, "values": {"formation_energy_eV_per_atom": -0.505, "energy_above_hull_meV_per_atom": 52, "cohesive_energy_eV_per_atom": 3.8, "band_gap_eV": 0.0, "states_at_fermi_level_per_eV_per_atom": 0.57, "unenhanced_sommerfeld_coefficient_mJ_per_K2_per_mol_of_atoms": 1.35, "density_g_per_cm3": 4.84, "volume_Å3_per_atom": 15.21, "magnetic_order": "antiferromagnetic", "kind_of_order_is_decided_in_this_method": true, "net_moment_μB_per_formula_unit": 0.0, "dimensions_of_bonding": 3, "is_polar": false, "nearest_neighbours_Å": {"Mn–P": 2.34}, "neighbours": {"Mn1": "4 P at 2.37 Å and 8 Mn at 2.74 Å", "Mn2": "5 P (1 at 2.34, 2 at 2.41 and 2 at 2.48 Å) and 6 Mn (2 at 2.74, 2 at 2.97 and 2 at 3.03 Å)", "P": "6 Mn at 2.34 to 2.48 Å"}, "lowest_mixture_of_other_formulas": [{"formula": "MnP", "space_group": "Pnma", "share_of_atoms": 0.667, "formation_energy_eV_per_atom": -0.558, "structure_is_from": "the Materials Project"}, {"formula": "Mn2P", "space_group": "Pnma", "share_of_atoms": 0.333, "formation_energy_eV_per_atom": -0.553, "structure_is_by_analogy": true}], "energy_above_that_mixture_meV_per_atom": 52}, "notes_on_the_results": {"notes": ["Through its 4 P, Mn1 shares edges with 8 Mn, and corners with 4 Mn (Mn–P–Mn 130°). Through its 5 P, Mn2 shares edges with 8 Mn, and corners with 9 Mn (Mn–P–Mn 130 to 139°).", "The Mn₂P in the mixture lies 18 meV per atom below a measured form, which is in space group P-62m (COD 1539073).", "Another structure of this formula, one built by analogy with a form of Ni₅P₄, in space group P6_3mc, lies 72 meV per atom above the crystal."]}, "run_times": {"relaxation_and_ground_state": ["The learned potential PET-OMat, first guess at the structure, which DFT may not use (9 atoms): 10 s on 4 vCPUs (AMD EPYC).", "r²SCAN single point, 11 runs (9 atoms): from 9 s (324 k-points, light settings) to 30 s (324 k-points, spin-polarised, light settings) on 4 vCPUs, summing to 3.5 min.", "r²SCAN single point, 25 runs (spin-polarised): from 5 s (18 atoms, 162 k-points, light settings) to 40 s (18 atoms, 192 k-points, light settings) on 16 vCPUs, summing to 4.7 min.", "r²SCAN relaxation, 18 runs (spin-polarised): from 5 s (9 atoms, 324 k-points, 2 steps) to 62 s (18 atoms, 180 k-points, 9 steps) on 16 vCPUs, summing to 6.5 min.", "r²SCAN single point with band energies (18 atoms, 324 k-points, bands at 118 k-points, spin-polarised): 21 s on 16 vCPUs (AMD EPYC).", "Together these used 3.3 vCPU-hours."]}}